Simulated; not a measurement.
{"series": "dissociative adsorption, as the crystal changes (reaction: SiHCl₃(g) → SiHCl₂* + Cl*; face: (001)-2×1; cover of the other sites: none; site: whichever two nearby dimer atoms give the lowest path)", "what_changes": "the crystal", "about": "These values are gathered from the members' own records, and the series may have further members that aren't given here. A pair of members is compared in the methods that have both. The methods disagree on it if two put it in opposite orders, each by more than any stated margin, and it's otherwise too close to tell if one is within that margin. Signs are counted likewise. A percentage is null where the mean size is within the margin. Agreement between methods doesn't show that they're right.", "quantities": [{"quantity": "the barrier from the lowest earlier minimum on the surface to the saddle, in eV", "methods_and_checks": ["Plane-wave PAW DFT on slabs in the DFT code, with no zero-point terms. A learned potential proposed the structures, r²SCAN+rVV10 converged them, and any other method is a single point on those. This sort of step missed our check against measurements. Against 3 measured activation energies of hydrides' and HCl's sticking on Si(001) and Ge(001), with zero-point terms added and the lowest of our mechanisms for each, r²SCAN+rVV10 was off by 0.33 eV on average (98% of their mean size), and too low in each. On the same structures the error was 0.26 eV (77%) in HSE06-D3(BJ), 0.21 eV (62%) in rev-vdW-DF2, 0.19 eV (57%) in RPBE. An apparent activation energy of sticking is only a rough measure of the saddle's energy from the gas. RPBE has no dispersion term, so can put a state that dispersion binds, as it does a large adsorbed molecule, far too high. The methods' agreement is therefore also counted without it."], "members": [{"member": "Ge, at whichever two nearby dimer atoms give the lowest path (bare Ge and bare Ge)", "r²SCAN+rVV10": 0.37, "HSE06-D3(BJ)": 0.42, "rev-vdW-DF2": 0.42, "RPBE": 0.42}, {"member": "Si, at whichever two nearby dimer atoms give the lowest path (bare Si and bare Si)", "note": "Its own record lists a doubt.", "r²SCAN+rVV10": 0.14, "HSE06-D3(BJ)": 0.1, "rev-vdW-DF2": 0.16, "RPBE": 0.24}], "agreement": {"margin": 0.03, "all methods but RPBE": {"on_each_member's_sign": {"agree": 2, "disagree": 0}, "on_each_pair's_order": {"agree": 1, "disagree": 0}}, "all methods": {"on_each_member's_sign": {"agree": 2, "disagree": 0}, "on_each_pair's_order": {"agree": 1, "disagree": 0}}, "HSE06-D3(BJ) against r²SCAN+rVV10": {"on_each_member's_sign": {"agree": 2, "disagree": 0}, "on_each_pair's_order": {"agree": 1, "disagree": 0}, "mean_difference": 0.005, "mean_absolute_difference_as_percent_of_the_mean_size": 17.6, "mean_absolute_difference_in_changes_between_members_as_percent_of_their_mean_size": 39.1}, "rev-vdW-DF2 against r²SCAN+rVV10": {"on_each_member's_sign": {"agree": 2, "disagree": 0}, "on_each_pair's_order": {"agree": 1, "disagree": 0}, "mean_difference": 0.035, "mean_absolute_difference_as_percent_of_the_mean_size": 13.7, "mean_absolute_difference_in_changes_between_members_as_percent_of_their_mean_size": 13.0}, "RPBE against r²SCAN+rVV10": {"on_each_member's_sign": {"agree": 2, "disagree": 0}, "on_each_pair's_order": {"agree": 1, "disagree": 0}, "mean_difference": 0.075, "mean_absolute_difference_as_percent_of_the_mean_size": 29.4, "mean_absolute_difference_in_changes_between_members_as_percent_of_their_mean_size": 21.7}}}, {"quantity": "the largest rise on the whole way from the reactants to the products, any desorption included, in eV", "methods_and_checks": ["Plane-wave PAW DFT on slabs in the DFT code, with no zero-point terms. A learned potential proposed the structures, r²SCAN+rVV10 converged them, and any other method is a single point on those. This sort of step missed our check against measurements. Against 3 measured activation energies of hydrides' and HCl's sticking on Si(001) and Ge(001), with zero-point terms added and the lowest of our mechanisms for each, r²SCAN+rVV10 was off by 0.33 eV on average (98% of their mean size), and too low in each. On the same structures the error was 0.26 eV (77%) in HSE06-D3(BJ), 0.21 eV (62%) in rev-vdW-DF2, 0.19 eV (57%) in RPBE. An apparent activation energy of sticking is only a rough measure of the saddle's energy from the gas. RPBE has no dispersion term, so can put a state that dispersion binds, as it does a large adsorbed molecule, far too high. The methods' agreement is therefore also counted without it."], "members": [{"member": "Ge, at whichever two nearby dimer atoms give the lowest path (bare Ge and bare Ge)", "r²SCAN+rVV10": 0.37, "HSE06-D3(BJ)": 0.42, "rev-vdW-DF2": 0.42, "RPBE": 0.67}, {"member": "Si, at whichever two nearby dimer atoms give the lowest path (bare Si and bare Si)", "note": "Its own record lists a doubt.", "r²SCAN+rVV10": 0.14, "HSE06-D3(BJ)": 0.1, "rev-vdW-DF2": 0.16, "RPBE": 0.4}], "agreement": {"margin": 0.03, "all methods but RPBE": {"on_each_member's_sign": {"agree": 2, "disagree": 0}, "on_each_pair's_order": {"agree": 1, "disagree": 0}}, "all methods": {"on_each_member's_sign": {"agree": 2, "disagree": 0}, "on_each_pair's_order": {"agree": 1, "disagree": 0}}, "HSE06-D3(BJ) against r²SCAN+rVV10": {"on_each_member's_sign": {"agree": 2, "disagree": 0}, "on_each_pair's_order": {"agree": 1, "disagree": 0}, "mean_difference": 0.005, "mean_absolute_difference_as_percent_of_the_mean_size": 17.6, "mean_absolute_difference_in_changes_between_members_as_percent_of_their_mean_size": 39.1}, "rev-vdW-DF2 against r²SCAN+rVV10": {"on_each_member's_sign": {"agree": 2, "disagree": 0}, "on_each_pair's_order": {"agree": 1, "disagree": 0}, "mean_difference": 0.035, "mean_absolute_difference_as_percent_of_the_mean_size": 13.7, "mean_absolute_difference_in_changes_between_members_as_percent_of_their_mean_size": 13.0}, "RPBE against r²SCAN+rVV10": {"on_each_member's_sign": {"agree": 2, "disagree": 0}, "on_each_pair's_order": {"agree": 1, "disagree": 0}, "mean_difference": 0.28, "mean_absolute_difference_as_percent_of_the_mean_size": 109.8, "mean_absolute_difference_in_changes_between_members_as_percent_of_their_mean_size": 17.4}}}, {"quantity": "the saddle's energy from the gas, in eV", "methods_and_checks": ["Plane-wave PAW DFT on slabs in the DFT code, with no zero-point terms. A learned potential proposed the structures, r²SCAN+rVV10 converged them, and any other method is a single point on those. This sort of step missed our check against measurements. Against 3 measured activation energies of hydrides' and HCl's sticking on Si(001) and Ge(001), with zero-point terms added and the lowest of our mechanisms for each, r²SCAN+rVV10 was off by 0.33 eV on average (98% of their mean size), and too low in each. On the same structures the error was 0.26 eV (77%) in HSE06-D3(BJ), 0.21 eV (62%) in rev-vdW-DF2, 0.19 eV (57%) in RPBE. An apparent activation energy of sticking is only a rough measure of the saddle's energy from the gas. RPBE has no dispersion term, so can put a state that dispersion binds, as it does a large adsorbed molecule, far too high. The methods' agreement is therefore also counted without it."], "members": [{"member": "Ge, at whichever two nearby dimer atoms give the lowest path (bare Ge and bare Ge)", "r²SCAN+rVV10": -0.05, "HSE06-D3(BJ)": -0.17, "rev-vdW-DF2": 0.04, "RPBE": 0.67}, {"member": "Si, at whichever two nearby dimer atoms give the lowest path (bare Si and bare Si)", "note": "Its own record lists a doubt.", "r²SCAN+rVV10": -0.26, "HSE06-D3(BJ)": -0.44, "rev-vdW-DF2": -0.23, "RPBE": 0.4}], "agreement": {"margin": 0.03, "all methods but RPBE": {"on_each_member's_sign": {"agree": 1, "disagree": 1}, "on_each_pair's_order": {"agree": 1, "disagree": 0}}, "all methods": {"on_each_member's_sign": {"agree": 0, "disagree": 2}, "on_each_pair's_order": {"agree": 1, "disagree": 0}}, "HSE06-D3(BJ) against r²SCAN+rVV10": {"on_each_member's_sign": {"agree": 2, "disagree": 0}, "on_each_pair's_order": {"agree": 1, "disagree": 0}, "mean_difference": -0.15, "mean_absolute_difference_as_percent_of_the_mean_size": 96.8, "mean_absolute_difference_in_changes_between_members_as_percent_of_their_mean_size": 28.6}, "rev-vdW-DF2 against r²SCAN+rVV10": {"on_each_member's_sign": {"agree": 1, "disagree": 1}, "on_each_pair's_order": {"agree": 1, "disagree": 0}, "mean_difference": 0.06, "mean_absolute_difference_as_percent_of_the_mean_size": 38.7, "mean_absolute_difference_in_changes_between_members_as_percent_of_their_mean_size": 28.6}, "RPBE against r²SCAN+rVV10": {"on_each_member's_sign": {"agree": 0, "disagree": 2}, "on_each_pair's_order": {"agree": 1, "disagree": 0}, "mean_difference": 0.69, "mean_absolute_difference_as_percent_of_the_mean_size": 445.2, "mean_absolute_difference_in_changes_between_members_as_percent_of_their_mean_size": 28.6}}}, {"quantity": "the adsorption energy, in eV", "methods_and_checks": ["Plane-wave PAW DFT on slabs in the DFT code, with no zero-point terms. A learned potential proposed the structures, r²SCAN+rVV10 converged them, and any other method is a single point on those. This sort of step missed our check against measurements. Against 3 measured activation energies of hydrides' and HCl's sticking on Si(001) and Ge(001), with zero-point terms added and the lowest of our mechanisms for each, r²SCAN+rVV10 was off by 0.33 eV on average (98% of their mean size), and too low in each. On the same structures the error was 0.26 eV (77%) in HSE06-D3(BJ), 0.21 eV (62%) in rev-vdW-DF2, 0.19 eV (57%) in RPBE. An apparent activation energy of sticking is only a rough measure of the saddle's energy from the gas. RPBE has no dispersion term, so can put a state that dispersion binds, as it does a large adsorbed molecule, far too high. The methods' agreement is therefore also counted without it."], "members": [{"member": "Ge, at whichever two nearby dimer atoms give the lowest path (bare Ge and bare Ge)", "r²SCAN+rVV10": -0.42, "HSE06-D3(BJ)": -0.59, "rev-vdW-DF2": -0.38, "RPBE": 0.25}, {"member": "Si, at whichever two nearby dimer atoms give the lowest path (bare Si and bare Si)", "note": "Its own record lists a doubt.", "r²SCAN+rVV10": -0.4, "HSE06-D3(BJ)": -0.54, "rev-vdW-DF2": -0.39, "RPBE": 0.16}], "agreement": {"margin": 0.03, "all methods but RPBE": {"on_each_member's_sign": {"agree": 2, "disagree": 0}, "on_each_pair's_order": {"agree": 0, "disagree": 0, "too_close_to_tell": 1}}, "all methods": {"on_each_member's_sign": {"agree": 0, "disagree": 2}, "on_each_pair's_order": {"agree": 0, "disagree": 1}}, "HSE06-D3(BJ) against r²SCAN+rVV10": {"on_each_member's_sign": {"agree": 2, "disagree": 0}, "on_each_pair's_order": {"agree": 0, "disagree": 0, "too_close_to_tell": 1}, "mean_difference": -0.155, "mean_absolute_difference_as_percent_of_the_mean_size": 37.8, "mean_absolute_difference_in_changes_between_members_as_percent_of_their_mean_size": null}, "rev-vdW-DF2 against r²SCAN+rVV10": {"on_each_member's_sign": {"agree": 2, "disagree": 0}, "on_each_pair's_order": {"agree": 0, "disagree": 0, "too_close_to_tell": 1}, "mean_difference": 0.025, "mean_absolute_difference_as_percent_of_the_mean_size": 6.1, "mean_absolute_difference_in_changes_between_members_as_percent_of_their_mean_size": null}, "RPBE against r²SCAN+rVV10": {"on_each_member's_sign": {"agree": 0, "disagree": 2}, "on_each_pair's_order": {"agree": 0, "disagree": 0, "too_close_to_tell": 1}, "mean_difference": 0.615, "mean_absolute_difference_as_percent_of_the_mean_size": 150.0, "mean_absolute_difference_in_changes_between_members_as_percent_of_their_mean_size": null}}}, {"quantity": "the reaction energy, in eV", "methods_and_checks": ["Plane-wave PAW DFT on slabs in the DFT code, with no zero-point terms. A learned potential proposed the structures, r²SCAN+rVV10 converged them, and any other method is a single point on those. This sort of step missed our check against measurements. Against 3 measured activation energies of hydrides' and HCl's sticking on Si(001) and Ge(001), with zero-point terms added and the lowest of our mechanisms for each, r²SCAN+rVV10 was off by 0.33 eV on average (98% of their mean size), and too low in each. On the same structures the error was 0.26 eV (77%) in HSE06-D3(BJ), 0.21 eV (62%) in rev-vdW-DF2, 0.19 eV (57%) in RPBE. An apparent activation energy of sticking is only a rough measure of the saddle's energy from the gas. RPBE has no dispersion term, so can put a state that dispersion binds, as it does a large adsorbed molecule, far too high. The methods' agreement is therefore also counted without it."], "members": [{"member": "Ge, at whichever two nearby dimer atoms give the lowest path (bare Ge and bare Ge)", "r²SCAN+rVV10": -1.63, "HSE06-D3(BJ)": -1.84, "rev-vdW-DF2": -1.36, "RPBE": -0.65}, {"member": "Si, at whichever two nearby dimer atoms give the lowest path (bare Si and bare Si)", "note": "Its own record lists a doubt.", "r²SCAN+rVV10": -2.44, "HSE06-D3(BJ)": -2.65, "rev-vdW-DF2": -2.29, "RPBE": -1.52}], "agreement": {"margin": 0.03, "all methods but RPBE": {"on_each_member's_sign": {"agree": 2, "disagree": 0}, "on_each_pair's_order": {"agree": 1, "disagree": 0}}, "all methods": {"on_each_member's_sign": {"agree": 2, "disagree": 0}, "on_each_pair's_order": {"agree": 1, "disagree": 0}}, "HSE06-D3(BJ) against r²SCAN+rVV10": {"on_each_member's_sign": {"agree": 2, "disagree": 0}, "on_each_pair's_order": {"agree": 1, "disagree": 0}, "mean_difference": -0.21, "mean_absolute_difference_as_percent_of_the_mean_size": 10.3, "mean_absolute_difference_in_changes_between_members_as_percent_of_their_mean_size": 0.0}, "rev-vdW-DF2 against r²SCAN+rVV10": {"on_each_member's_sign": {"agree": 2, "disagree": 0}, "on_each_pair's_order": {"agree": 1, "disagree": 0}, "mean_difference": 0.21, "mean_absolute_difference_as_percent_of_the_mean_size": 10.3, "mean_absolute_difference_in_changes_between_members_as_percent_of_their_mean_size": 14.8}, "RPBE against r²SCAN+rVV10": {"on_each_member's_sign": {"agree": 2, "disagree": 0}, "on_each_pair's_order": {"agree": 1, "disagree": 0}, "mean_difference": 0.95, "mean_absolute_difference_as_percent_of_the_mean_size": 46.7, "mean_absolute_difference_in_changes_between_members_as_percent_of_their_mean_size": 7.4}}}]}